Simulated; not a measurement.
{"formula": "LaPtSnH2", "space_group": "P6_3/mmc", "property": "orbital make-up of the electronic states", "method": {"name": "r²SCAN, with Löwdin's projections of the states", "program": "our DFT code", "known_error": "In our tests on 61 crystals, our DFT code and VASP agreed within 0.05 eV on a centre and 1 point on a share nine times in ten, but another choice of orbitals often changes a share by 10 to 60% of itself, and typically moves a centre by 0.1 eV, or by 0.3 for an early metal's d and 0.7 for a metal's p."}, "notes": ["Our DFT code projects the states on free atoms' orbitals, made orthogonal by Löwdin's method, and our own script averages over energy, so counts and shares are approximate.", "A shell's centre is the mean energy of the middle 80% of its filled states, over all its element's atoms, and its marks are the means around their 10% and 90% points. Its count includes its share of the bonds, so a formally empty shell has one too.", "Energies are from the Fermi level, and states are counted down to −12 eV, or −17 for La 5d, Sn 5s and Sn 5p. A shell may have gaps between its marks, so its centre is a mean and needn't be a level. Weight in a distant band can pull a mark far out, and the centre too.", "Densities of states are of both spins, and are converged to about 5%, except beside narrow peaks and in dips. Those at the Fermi level are averaged over about 0.1 eV, so beside a steep edge they take in its tail.", "The rest of the states lies in shells that aren't named, such as most elements' outer s, or in no orbital, as between the atoms. Most metals' empty p shells aren't projected on, so their neighbours' counts and shares take in part of that weight.", "The d shell of La is wide enough to take in part of the neighbours' states, so its weight in the filled states and at the Fermi level can be too high.", "The f shell of La is empty in the free atom, so its count is mixed in from other states, and its weight in the filled states and at the Fermi level depends much on the projection.", "These states are calculated without spin–orbit coupling, which would split Pt 5d and Sn 5p."], "values": {"filled_shells": {"La 5d": {"electrons_per_atom": 2.0, "centre_eV": -3.03, "lower_mark_eV": -7.7, "upper_mark_eV": -0.3}, "La 4f": {"electrons_per_atom": 0.2, "centre_eV": -1.9, "lower_mark_eV": -5.3, "upper_mark_eV": -0.2}, "Pt 5d": {"electrons_per_atom": 8.9, "centre_eV": -3.94, "lower_mark_eV": -6.2, "upper_mark_eV": -2.3}, "Sn 5s": {"electrons_per_atom": 1.4, "centre_eV": -7.55, "lower_mark_eV": -9.0, "upper_mark_eV": -2.8}, "Sn 5p": {"electrons_per_atom": 2.8, "centre_eV": -2.54, "lower_mark_eV": -5.4, "upper_mark_eV": -0.4}, "H 1s": {"electrons_per_atom": 1.1, "centre_eV": -5.65, "lower_mark_eV": -8.3, "upper_mark_eV": -3.5}}, "states_at_the_fermi_level_per_eV_per_atom": 0.24, "mean_states_per_eV_per_atom_in_ranges_from_the_fermi_level": {"−1.5 to 0 eV": 0.39, "−0.3 to 0 eV": 0.31, "0 to 0.3 eV": 0.22, "0 to 1.5 eV": 0.19}, "shares_at_the_fermi_level_percent": {"Sn 5p": 33, "La 5d": 32, "Pt 5d": 17, "La 4f": 7, "H 1s": 4, "Sn 5s": 1, "the rest": 6}, "states_at_the_fermi_level_per_eV_per_atom_of_its_element": {"La 5d": 0.38, "La 4f": 0.086, "Pt 5d": 0.21, "Sn 5s": 0.013, "Sn 5p": 0.39, "H 1s": 0.024}}, "structure": {"cell": {"a": 4.63, "c": 8.651}, "sites": [["La", "2a", 0, 0, 0], ["Pt", "2c", "1/3", "2/3", 0.25], ["Sn", "2d", "1/3", "2/3", 0.75], ["H", "4f", "1/3", "2/3", 0.054]], "relaxed_in": "r²SCAN", "starting_structure": "a calculated one, made by putting other elements into a structure from the Materials Project or the Crystallography Open Database and relaxing it with the learned potential PET-OMat"}, "ground_state": {"method": "r²SCAN", "program": "our DFT code", "energy_above_hull_meV_per_atom": 0, "magnetic_order": "none"}, "notes_on_the_results": {"notes": ["Within 1.5 eV of the Fermi level the density of states, per eV and atom and averaged over about 0.1 eV, is highest (0.69) at −0.50 eV. It stays above half of that from −0.72 to −0.23 eV. Within 1.5 eV of the Fermi level it is lowest (0.061) at +1.10 eV."]}, "run_times": {"this_property": ["Our DFT code, r²SCAN single point with density of states (10 atoms, 324 k-points, 2,048-point k-mesh for the density of states): 15 s on 16 vCPUs (Intel Xeon)."]}}